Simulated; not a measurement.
{"property": "binding of a point defect to a dislocation", "host": "BAs", "host_structure": "zinc-blende", "dislocation": "30° Shockley partial", "burgers_vector": "1/6⟨112⟩, 1.95 Å long", "line": "⟨110⟩", "glide_plane": "{111}", "core": "B core", "form": "glide set, with its core atoms paired along the line", "defect": "Ge in place of B", "series": ["Substitutes for B, and its vacancy, at the 30° Shockley partial (B core) in BAs, by defect", "Ge in place of B at the dislocations of BAs, by dislocation"], "definition": "The defect's energy in the perfect crystal less that at its best place found at the core, each over the same cell without it, so that a positive value means attraction. The defect is defined by the atoms added and removed, and may take any shape. The main value has the Fermi level at the middle of each method's own gap, and on each side the charge that HSE06 makes stable there, among those found. The cores' own bands keep their filling.", "cell": "A periodic cell of 576 atoms, 13.5 Å long along the line, has two straight dislocations of opposite sign, joined by a ribbon of intrinsic stacking fault. Each lies 16 Å from the nearest other, and the cell was strained to cancel its mean stress, except along the line. The two cores are chemically unlike, and can carry opposite charges, which shifts each one's electrostatic potential. One dislocation takes the defect.", "method": "Plane-wave PAW DFT in our DFT code, at 0 K, with no vibrations or spin–orbit coupling. Every run has a cutoff of 330 eV (the middle of its fade, and below the program's default for many elements), with our DFT code's larger frozen core for As, and Gaussian smearing of 0.01 eV. r²SCAN relaxed the structures, at its own lattice. The values in HSE06 and a dielectric-dependent r²SCAN hybrid (10.7% exact exchange, which is 1/ε∞ in r²SCAN) are single points on those. Each supercell's energy follows our DFT code's search for lower electronic states, magnetic ones included. The reference is a perfect supercell of 576 atoms with the same length along the line. Forces are under 0.02 eV/Å, at the k-point (¼, ¼, ¼). Charged cells have Kumagai and Oba's correction, with r²SCAN's static permittivity (a mean of 9.4), and the two cells are aligned by the potential at the atoms farthest from the cores. A charge counts only where our own test finds its carriers bound to the defect, and not spread through the cell or along a core. A carrier that only a hybrid's own relaxation would trap is missed.", "search": "At the core the learned potential PET-MAD made 62 relaxations, from unlike sites and from random leaps. At each charge of the main search another learned potential relaxed 41 starts. DFT relaxed 9 structures: the lowest of those and some sites picked for their strain or bonding, and at other charges its own lowest and some with a bond opened. The perfect crystal was searched likewise, with 3 in DFT.", "known_errors": "This kind of calculation missed its small check against measurements. In Si, r²SCAN binds neutral O 44% and neutral B 90% more strongly than measured, and neutral Au 53% more weakly, though measurements average over sites. A weaker check of sites, mostly against images of nitride alloys, passed with 9 of 10: in eight cases in GaN, AlN and diamond (four from one experiment) r²SCAN puts the solute on the observed side of the core, as its size alone would, and in GaN it picks the dislocation that gathers more Al, but not the one that gathers more Mg. Binding energies in other hosts, and the charge levels, are unchecked. In 15 repeats, a cell with 1.8 times the atoms changed r²SCAN's binding by 0.025 eV (3%) on average, and by up to 0.08 eV (20%) for a charged dopant in GaAs. In 5, a longer line changed it by 0.016 eV (1%) on average. In 29 random cases, two searches from different seeds, one twice as wide and neither with exchanges of atoms, gave main values within 0.05 eV in 25. For a vacancy and an interstitial in SiC they differed by 0.6 and 0.7 eV (19 and 66%). In 6 cases the energy at some charge differed by over 0.1 eV, so the other charges and the levels are less sure. On 67 bindings in 14 semiconductors, r²SCAN in VASP differed by 0.024 eV (2%) on average, and at most by 0.18 eV (43%), for Cu in InP. That leaves out five in which VASP ended in another spin state, and those in which it gave no value. In 58 tests of r²SCAN, PBEsol and RPBE on small cells, these settings gave forces within 0.5% of those at 600 eV with the default cores.", "doubts": ["A charged defect's binding here includes the electrostatic potential of a charged line, which depends on the distance to the other core, and in a real crystal on its screening.", "Some of these results are doubtful; see the notes after them."], "charge": {"at_the_core": 1, "in_the_perfect_crystal": 1}, "binding_energy_eV": {"r²SCAN": 0.98, "HSE06": 1.01, "dielectric-dependent r²SCAN hybrid": 1.0}, "agreement": "All find attraction. They span 0.03 eV, or 3% of their mean size.", "by_charge": {"+1": {"r²SCAN at the core": "1 B + 3 As at 2.10–2.37 Å, 0.0 μB", "r²SCAN in the perfect crystal": "4 As at 2.32 Å, 0.0 μB", "binding_eV": {"r²SCAN": 0.98, "HSE06": 1.01}}, "0": {"r²SCAN at the core": "changes the other dislocation's bonds, probably by passing carriers to it", "r²SCAN in the perfect crystal": "leaves electrons in a band"}, "−1": {"r²SCAN at the core": "changes the other dislocation's bonds, probably by passing carriers to it", "r²SCAN in the perfect crystal": "leaves electrons in a band"}}, "charge_levels": {"about": "Transitions between the charges that count, in eV above the perfect crystal's valence edge, so with no shallow, hydrogen-like ones. HSE06 has only the charges that r²SCAN makes stable in or near its gap, at the core or in the crystal. The core's are given only within the window in which the clean core stays neutral, as judged by the clean array's bands and by opening a bond to trap two carriers.", "r²SCAN": {"crystal's_gap": 1.4, "in_the_perfect_crystal": "none found", "window": [0.11, 0.7], "at_the_core": "none found", "binding_eV_with_the_Fermi_level_at_the_window's_ends": [0.98, 0.98]}, "HSE06": {"crystal's_gap": 1.84, "in_the_perfect_crystal": "none found", "window": [0.12, 1.16], "at_the_core": "none found", "binding_eV_with_the_Fermi_level_at_the_window's_ends": [1.01, 1.01]}}, "by_place": {"about": "r²SCAN's binding at each unlike place that it relaxed, with the charge +1 there and in the perfect crystal.", "columns": ["x from the core's middle (Å)", "y", "the clean site's volume (% over the crystal's)", "nearest atoms", "binding (eV)"], "rows": [[0.1, 0.4, -8.0, "1 B + 3 As at 2.10–2.37 Å", 0.98], [0.1, 0.4, -7.4, "1 B + 3 As at 2.10–2.37 Å", 0.96], [1.6, -2.4, 6.6, "4 As at 2.34–2.38 Å", 0.85], [-8.7, 8.5, 0.0, "4 As at 2.31–2.32 Å", 0.0, "between the dislocations"]]}, "structures_in_r²SCAN": {"about": "Of the main states. Atoms are given in Å from the guest, with z along the line, and at the core y normal to {111}. The crystal's nearest neighbours are 2.07 Å apart. A Löwdin charge depends on its basis, and suits only a comparison of the two places.", "clean_core": {"period_ang": 6.77, "in_6.77_ang_of_line": {"rings_of_3_4_5_or_7_atoms": {"5": 3}, "atoms_without_their_four_usual_neighbours": {"B bonded to 3 As and 1 B": 2}}, "shortest_and_longest_bonds_ang": {"B–As": [2.0, 2.19], "B–B": [1.82, 1.82]}, "least_and_greatest_bond_angle_deg": [87, 130]}, "at_the_core": {"ang_from_the_core's_middle": 0.4, "side": "the extra half-plane's (compressed)", "clean_site's_Voronoi_volume_percent_over_the_crystal's": -8.0, "clean_site's_neighbours": {"As": 3, "B": 1}, "electron's_potential_energy_at_the_clean_site_over_the_far_atoms'_eV": 0.84, "nearest_atoms": "1 B + 3 As at 2.10–2.37 Å", "ang_off_its_site": 0.05, "host_atoms_that_moved_over_0.3_bonds": 0, "Lowdin_charge_e": 0.25, "moment_added_to_the_cell_muB": 0.0, "charge_correction_eV": 0.09, "atoms": ["Ge 0.00 0.00 0.00", "B -0.05 0.04 -2.10", "As 2.02 -0.95 0.45", "As -0.01 2.19 0.80", "As -1.89 -0.90 1.12", "B -2.88 -0.16 -0.61", "As -1.85 -0.83 -2.28", "B -1.02 2.79 -0.86", "B 2.85 -0.16 -1.25", "As -0.04 2.04 -2.54", "B 1.56 -2.97 0.16", "B 1.94 2.71 0.67", "As 1.68 -0.83 -2.88", "B 2.71 -0.13 2.25", "As -2.90 1.94 -0.70", "As -0.52 -3.55 -0.18", "As 2.86 1.94 -1.06", "B -1.61 -2.93 1.42"]}, "in_the_perfect_crystal": {"nearest_atoms": "4 As at 2.32 Å", "ang_off_its_site": 0.0, "host_atoms_that_moved_over_0.3_bonds": 0, "Lowdin_charge_e": 0.14, "moment_added_to_the_cell_muB": 0.0, "charge_correction_eV": 0.09, "atoms": ["Ge 0.00 0.00 0.00", "As 1.10 -0.77 1.89", "As 1.10 -0.77 -1.89", "As -2.18 -0.77 0.00", "As 0.00 2.32 0.00", "B 0.00 0.00 3.44", "B 0.00 0.00 -3.44", "B -2.98 0.00 -1.73", "B -2.98 0.00 1.73", "B -1.00 2.81 -1.73", "B -1.00 2.81 1.73", "B -1.99 -2.82 0.00", "B 2.00 2.81 0.00", "B 2.99 0.00 -1.72", "B 2.99 0.00 1.72", "B 1.00 -2.82 -1.72", "B 1.00 -2.82 1.72"]}}, "notes_on_the_results": {"doubts": ["In r²SCAN the clean cell would itself take up charge at that Fermi level, so the neutral line isn't the true reference there."]}, "run_times": ["r²SCAN relaxation of the host alone in the dipole's cell, with a search for lower electronic states, in our DFT code (576 atoms): 33 s on one H100.", "a search of a defect's sites and shapes, with the learned potential PET-MAD, 2 runs (576 atoms): 325 to 335 s each on 16 vCPUs (AMD EPYC).", "r²SCAN relaxation of the defect in the dipole's cell, with a search for lower electronic states, in our DFT code, 9 runs (576 atoms): 21 to 42 s each on one H100.", "relaxations with a learned potential, and not DFT, 6 runs (576 atoms): 3 to 8 s each on one shared H100.", "HSE06 single point of the defect in the dipole's cell, with a search for lower electronic states, in our DFT code (576 atoms): 37 s on one H100.", "HSE06 single point of the host alone in the dipole's cell, with a search for lower electronic states, in our DFT code (576 atoms): 39 s on one H100.", "r²SCAN relaxation of carriers that the clean core traps, in the dipole's cell, with a search for lower electronic states, in our DFT code, 2 runs (576 atoms): 32 to 42 s each on one H100.", "dielectric-dependent r²SCAN hybrid single point of the defect in the dipole's cell, with a search for lower electronic states, in our DFT code (576 atoms): 46 s on one H100.", "dielectric-dependent r²SCAN hybrid single point of the host alone in the dipole's cell, with a search for lower electronic states, in our DFT code (576 atoms): 48 s on one H100.", "r²SCAN relaxation of the host alone in the perfect supercell, with a search for lower electronic states, in our DFT code (576 atoms): 20 s on one H100.", "r²SCAN relaxation of the defect in the perfect supercell, with a search for lower electronic states, in our DFT code, 3 runs (576 atoms): 20 to 48 s each on one H100.", "HSE06 single point of the defect in the perfect supercell, with a search for lower electronic states, in our DFT code (576 atoms): 36 s on one H100.", "HSE06 single point of the host alone in the perfect supercell, with a search for lower electronic states, in our DFT code (576 atoms): 38 s on one H100.", "dielectric-dependent r²SCAN hybrid single point of the defect in the perfect supercell, with a search for lower electronic states, in our DFT code (576 atoms): 46 s on one H100.", "dielectric-dependent r²SCAN hybrid single point of the host alone in the perfect supercell, with a search for lower electronic states, in our DFT code (576 atoms): 47 s on one H100."]}